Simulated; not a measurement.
{"formula": "PtSn5", "space_group": "I4/mcm", "property": "plasma frequency and Fermi velocity", "method": {"name": "r²SCAN", "program": "The DFT code and BoltzTraP2 26.3.1", "known_error": "In our tests on 28 metals, its plasma frequencies missed the measured ones by 13% in the median and were mostly too high, most of all in the magnets Fe and FeSn, at 1.7 and 2.6 times the measured."}, "notes": ["BoltzTraP2 interpolated the bands from 12664 irreducible k-points. The sums over the Fermi surface are at 300 K, without spin–orbit coupling. The plasma frequency is Drude's, unscreened. All electrons are taken to have one mean free path λ, which isn't calculated. Correlations that make electrons heavier are left out.", "The remaining notes are on the crystal's structure and ground state.", "r²SCAN puts grey tin, the reference for Sn, about 0.1 eV per atom too far below white tin, the metal (against the real difference in Mehl et al., arXiv:2010.07168). So a metal's formation energy can be about 0.1 eV too high for each Sn atom, as our fit to measured intermetallics also finds, with a wide scatter. That changes its energy above the hull only where elemental Sn is a competing phase."], "values": {"plasma_frequency_eV": 4.69, "rms_fermi_velocity_1e5_m_per_s": 6.39, "resistivity_times_mean_free_path_1e-16_ohm_m2": 15.6, "lowest_plasma_frequency_eV": 4.46, "highest_plasma_frequency_eV": 5.1, "resistivity_times_mean_free_path_along_best_axis_1e-16_ohm_m2": 13.2, "resistivity_times_mean_free_path_along_worst_axis_1e-16_ohm_m2": 17.2}, "structure": {"cell": {"a": 6.507, "c": 14.497}, "sites": [["Pt", "4a", 0, 0, 0.25], ["Sn", "4c", 0, 0, 0], ["Sn", "16l", 0.1632, 0.6632, 0.1504]], "relaxed_in": "r²SCAN", "starting_structure": "a calculated one from the Alexandria database"}, "ground_state": {"method": "r²SCAN", "program": "dft", "energy_above_hull_meV_per_atom": 174, "magnetic_order": "none"}, "notes_on_the_results": {"notes": ["The plasma frequency is 4.46 eV in the ab plane and 5.10 along c, with a root mean square of 4.69. On their own k-mesh, these sums have 0.53 states per eV and atom at the Fermi level.", "The resistivity times λ is 17.2 × 10⁻¹⁶ Ω m² in the ab plane and 13.2 along c, with a harmonic mean of 15.6.", "The remaining notes are on the crystal's structure and ground state.", "The crystal's relaxation began in space group C2/m with 12 atoms in the primitive cell, and ended within 0.03 Å of the higher symmetry of space group I4/mcm."]}, "run_times": {"this_property": ["r²SCAN single point with band energies, 20 runs (12 atoms, 147 k-points): from 8 s (bands at 72 k-points) to 3.7 min (bands at 1,583 k-points) on 16 vCPUs, summing to 32 min.", "BoltzTraP2, band interpolation and Boltzmann transport, 4 runs (12 atoms, 7 bands): from 3 s (72 irreducible k-points) to 13 s (1,373 irreducible k-points) on 4 vCPUs (AMD EPYC), summing to 29 s.", "BoltzTraP2, band interpolation and Boltzmann transport, 2 runs (12 atoms, 7 bands): 49 s (4,202 irreducible k-points) and 7.5 min (12,664 irreducible k-points) on 32 vCPUs.", "Together these used 13 vCPU-hours."]}}